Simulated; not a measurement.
{"formula": "BaLa2F8", "space_group": "C2/m", "property": "band gap", "method": {"name": "HSE06, without phonons or spin–orbit coupling, but for the values that name the coupling", "program": "dft"}, "values": {"band_gap_eV": 8.35, "gap_type": "direct", "valence_top_at": "Γ", "conduction_bottom_at": "Γ", "least_direct_gap_eV": 8.35, "band_gap_with_spin_orbit_eV": 8.33}, "structure": {"cell": {"a": 11.562, "b": 7.504, "c": 4.27, "beta": 104.25}, "sites": [["Ba", "2a", 0, 0, 0], ["La", "4i", 0.329, 0, 0.6072], ["F", "4i", 0.225, 0, 0.0341], ["F", "4i", 0.4462, 0, 0.2034], ["F", "8j", 0.1344, 0.1915, 0.4671]], "relaxed_in": "r²SCAN", "starting_structure": "a calculated one from the Alexandria database"}, "ground_state": {"method": "r²SCAN", "program": "dft", "energy_above_hull_meV_per_atom": 95, "band_gap_eV": 6.72, "magnetic_order": "none"}, "notes_on_the_results": {"notes": ["The gap with spin–orbit coupling is HSE06's, less the 0.02 eV that the coupling takes from the gap in r²SCAN on this structure.", "The remaining notes are on the crystal's structure and ground state.", "Another structure of this formula, one built by analogy with a form of BaY₂F₈, in space group C2/m too but with its atoms arranged differently, lies 56 meV per atom below the crystal."], "on_the_method": {"known_error": "In our tests on 19 halides to which it gave over 6 eV, HSE06 was 2 eV narrower than the measured gap on average."}}, "run_times": {"this_property": ["HSE06 single point with band energies (11 atoms, 36 k-points, bands at 8 k-points): 14 s on 16 vCPUs (Intel Xeon).", "r²SCAN+SOC single point with band energies (11 atoms, 50 k-points, with a search for the band edges over many further k-points): 26 s on 16 vCPUs (Intel Xeon).", "Together these used 11 vCPU-minutes.", "Of these, the runs added for a study of the band edges with spin–orbit coupling (methods run: r²SCAN+SOC) used 6.9 vCPU-minutes.", "A calculation may also rest on runs that weren't added for it."]}}